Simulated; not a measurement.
{"formula": "V3Cr3Si2", "space_group": "R32", "property": "orbital make-up of the electronic states", "method": {"name": "r²SCAN, with Löwdin's projections of the states", "program": "our DFT code", "known_error": "In our tests on 61 crystals, our DFT code and VASP agreed within 0.05 eV on a centre and 1 point on a share nine times in ten, but another choice of orbitals often changes a share by 10 to 60% of itself, and typically moves a centre by 0.1 eV, or by 0.3 for an early metal's d and 0.7 for a metal's p."}, "notes": ["Our DFT code projects the states on free atoms' orbitals, made orthogonal by Löwdin's method, and our own script averages over energy, so counts and shares are approximate.", "A shell's centre is the mean energy of the middle 80% of its filled states, over all its element's atoms, and its marks are the means around their 10% and 90% points. Its count includes its share of the bonds, so a formally empty shell has one too.", "Energies are from the Fermi level, and states are counted down to −17 eV. A shell may have gaps between its marks, so its centre is a mean and needn't be a level. Weight in a distant band can pull a mark far out, and the centre too.", "Densities of states are of both spins, and are converged to about 5%, except beside narrow peaks and in dips. Those at the Fermi level are averaged over about 0.1 eV, so beside a steep edge they take in its tail.", "The rest of the states lies in shells that aren't named, such as most elements' outer s, or in no orbital, as between the atoms. Most metals' empty p shells aren't projected on, so their neighbours' counts and shares take in part of that weight.", "The remaining notes are on the crystal's structure and ground state.", "r²SCAN puts the magnetic metals Cr, Fe and Co too low in energy beside many of their compounds, so one that has been made can seem unstable, most of all where that element is among its competing phases."], "values": {"filled_shells": {"V 3d": {"electrons_per_atom": 4.0, "centre_eV": -1.98, "lower_mark_eV": -4.4, "upper_mark_eV": -0.5}, "Cr 3d": {"electrons_per_atom": 5.3, "centre_eV": -1.97, "lower_mark_eV": -4.3, "upper_mark_eV": -0.6}, "Si 3p": {"electrons_per_atom": 3.1, "centre_eV": -3.98, "lower_mark_eV": -5.7, "upper_mark_eV": -1.7}}, "states_at_the_fermi_level_per_eV_per_atom": 0.43, "mean_states_per_eV_per_atom_in_ranges_from_the_fermi_level": {"−1.5 to 0 eV": 1.04, "−0.3 to 0 eV": 0.34, "0 to 0.3 eV": 0.52, "0 to 1.5 eV": 0.71}, "shares_at_the_fermi_level_percent": {"Cr 3d": 54, "V 3d": 38, "Si 3p": 4, "the rest": 5}, "states_at_the_fermi_level_per_eV_per_atom_of_its_element": {"V 3d": 0.43, "Cr 3d": 0.61, "Si 3p": 0.062}}, "structure": {"cell": {"a": 6.46, "c": 7.923}, "sites": [["V", "9d", 0.7499, 0, 0], ["Cr", "9e", 0.2499, 0, 0.5], ["Si", "6c", 0, 0, 0.2509]], "relaxed_in": "r²SCAN", "starting_structure": "a calculated one from the Materials Project"}, "ground_state": {"method": "r²SCAN", "program": "our DFT code", "energy_above_hull_meV_per_atom": 5, "magnetic_order": "none"}, "notes_on_the_results": {"notes": ["Within 1.5 eV of the Fermi level the density of states, per eV and atom and averaged over about 0.1 eV, is highest (1.77) at −0.65 eV. It stays above half of that from −1.28 to −0.43 eV. Within 1.5 eV of the Fermi level it is lowest (0.31) at −0.25 eV."]}, "run_times": {"this_property": ["Our DFT code, r²SCAN single point with density of states (8 atoms, 8×8×8 k-mesh, 15×15×15 k-mesh for the density of states): 22 s on 16 vCPUs (AMD EPYC)."]}}